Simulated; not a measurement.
{"formula": "Ti2IrCu", "space_group": "P4/mmm", "property": "relaxed structure and formation energy", "method": {"name": "r²SCAN", "program": "dft", "known_error": "On alloys and other crystals with few anions or none in our tests, it missed measured formation enthalpies by 0.05 eV per atom and volumes by 1.5% on average. Its competing phases and elements may have used any of our builds. Put on one zero, their energies agreed within 0.13 meV per atom in nine of ten, but about one magnetic run in fifty ended in another state."}, "notes": ["The values with spin–orbit coupling rest on a further run, with no atom moved. All the others leave it out.", "The hull is built from a list of measured and predicted phases of these elements, in the same method. Most of those were relaxed by a learned potential and then loosely by DFT, which in a few left the potential's cell as it was.", "In our tests the cohesive energies of 22 transition metals missed by 0.4 eV per atom on average, and a compound carries its elements' errors in proportion.", "The states at the Fermi level are averaged over about 0.1 eV.", "The formation energy is relative to ω-Ti (lower in r²SCAN than its usual form), fcc Ir and fcc Cu."], "caution": "Some of these results are doubtful; see the notes after them.", "structure": {"cell": {"a": 4.435, "c": 2.968}, "sites": [["Ti", "2e", 0, 0.5, 0.5], ["Ir", "1a", 0, 0, 0], ["Cu", "1c", 0.5, 0.5, 0]], "relaxed_in": "r²SCAN", "before_relaxation": {"source": "a calculated one from the Alexandria database", "space_group": "P4/mmm", "cell": {"a": 4.149, "c": 3.436}, "sites": [["Ti", "2e", 0, 0.5, 0.5], ["Ir", "1a", 0, 0, 0], ["Cu", "1c", 0.5, 0.5, 0]]}}, "values": {"formation_energy_eV_per_atom": -0.558, "energy_above_hull_meV_per_atom": 29, "cohesive_energy_eV_per_atom": 5.66, "band_gap_eV": 0.0, "states_at_fermi_level_per_eV_per_atom": 0.85, "unenhanced_sommerfeld_coefficient_mJ_per_K2_per_mol_of_atoms": 2.0, "density_g_per_cm3": 10.0, "volume_Å3_per_atom": 14.59, "magnetic_order": "none", "formation_energy_with_spin_orbit_eV_per_atom": -0.559, "band_gap_with_spin_orbit_eV": 0.0, "states_at_fermi_level_with_spin_orbit_per_eV_per_atom": 0.86, "dimensions_of_bonding": 3, "is_polar": false, "nearest_neighbours_Å": {"Ti–Cu": 2.67, "Ti–Ir": 2.67}, "neighbours": {"Ti": "4 Ir at 2.67 Å, 4 Cu at 2.67 Å and 6 Ti (2 at 2.97 and 4 at 3.14 Å)", "Ir": "8 Ti at 2.67 Å, 2 Ir at 2.97 Å and 4 Cu at 3.14 Å", "Cu": "8 Ti at 2.67 Å, 2 Cu at 2.97 Å and 4 Ir at 3.14 Å"}, "lowest_mixture_of_other_formulas": [{"formula": "Ti2Ir", "space_group": "I4/mmm", "share_of_atoms": 0.562, "formation_energy_eV_per_atom": -0.781, "structure_is_by_analogy": true}, {"formula": "TiCu4", "space_group": "Pnma", "share_of_atoms": 0.312, "formation_energy_eV_per_atom": -0.091, "structure_is_from": "the Materials Project"}, {"formula": "TiIr", "space_group": "Cmmm", "share_of_atoms": 0.125, "formation_energy_eV_per_atom": -0.957, "structure_is_from": "OQMD"}], "energy_above_that_mixture_meV_per_atom": 29}, "notes_on_the_results": {"notes": ["DFT reaches this structure both by itself and after a learned potential has taken the relaxation's first steps. No distortion of lower symmetry was looked for, except any that an order of spins or orbitals brings, so the crystal may be unstable against one.", "The crystal's relaxation moved far from the starting structure.", "Another structure of this formula, one from the Materials Project in space group Fm-3m, lies 10 meV per atom above the crystal.", "No lower state came from starting with parallel or opposed spins."]}, "run_times": {"relaxation_and_ground_state": ["The learned potential PET-MAD, first guess at the structure, which DFT may not use (4 atoms): 13 s on 4 vCPUs (AMD EPYC).", "r²SCAN single point, 16 runs: from 4 s (4 atoms, 512 k-points, light settings) to 26 s (8 atoms, 256 k-points, spin-polarised, light settings) on 4 vCPUs (Intel Xeon), summing to 3.9 min.", "r²SCAN relaxation, 4 runs (4 atoms): from 6 s (250 k-points, 2 steps) to 22 s (250 k-points, spin-polarised, 12 steps) on 4 vCPUs (Intel Xeon), summing to 61 s.", "r²SCAN relaxation (4 atoms, 3,564 k-points, 4 steps): 8 s on 16 vCPUs (Intel Xeon).", "r²SCAN single point with band energies (4 atoms, 784 k-points, bands at 333 k-points): 15 s on 4 vCPUs (Intel Xeon).", "r²SCAN single point with density of states (4 atoms, 2,662 k-points): 27 s on 4 vCPUs (Intel Xeon).", "r²SCAN+SOC single point with density of states (4 atoms, 2,662 k-points): 15 s on 16 vCPUs (Intel Xeon).", "Together these used 30 vCPU-minutes."]}}